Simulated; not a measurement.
{"formula": "NiPt6Ag", "space_group": "P4/mmm", "property": "orbital make-up of the electronic states", "method": {"name": "r²SCAN, with Löwdin's projections of the states", "program": "our DFT code", "known_error": "In our tests on 61 crystals, our DFT code and VASP agreed within 0.05 eV on a centre and 1 point on a share nine times in ten, but another choice of orbitals often changes a share by 10 to 60% of itself, and typically moves a centre by 0.1 eV, or by 0.3 for an early metal's d and 0.7 for a metal's p."}, "notes": ["Our DFT code projects the states on free atoms' orbitals, made orthogonal by Löwdin's method, and our own script averages over energy, so counts and shares are approximate.", "A shell's centre is the mean energy of the middle 80% of its filled states, over all its element's atoms, and its marks are the means around their 10% and 90% points. Its count includes its share of the bonds, so a formally empty shell has one too.", "Energies are from the Fermi level, and states are counted down to −12 eV. A shell may have gaps between its marks, so its centre is a mean and needn't be a level. Weight in a distant band can pull a mark far out, and the centre too.", "Densities of states are of both spins, and are converged to about 5%, except beside narrow peaks and in dips. Those at the Fermi level are averaged over about 0.1 eV, so beside a steep edge they take in its tail.", "The rest of the states lies in shells that aren't named, such as most elements' outer s, or in no orbital, as between the atoms. Most metals' empty p shells aren't projected on, so their neighbours' counts and shares take in part of that weight.", "These states are calculated without spin–orbit coupling, which would split Pt 5d.", "The remaining notes are on the crystal's structure and ground state.", "r²SCAN can give a metal moments that are too large, or that the real one lacks, and can choose the wrong order."], "structure": {"cell": {"a": 3.918, "c": 7.8}, "sites": [["Ni", "1a", 0, 0, 0], ["Pt", "1c", 0.5, 0.5, 0], ["Pt", "1d", 0.5, 0.5, 0.5], ["Pt", "4i", 0, 0.5, 0.239], ["Ag", "1b", 0, 0, 0.5]], "relaxed_in": "r²SCAN", "starting_structure": "a calculated one from the Alexandria database"}, "values": {"filled_shells": {"Ni 3d": {"electrons_per_atom": 8.7, "centre_eV": -2.08, "lower_mark_eV": -4.3, "upper_mark_eV": -0.5}, "Pt 5d": {"electrons_per_atom": 9.0, "centre_eV": -3.33, "lower_mark_eV": -6.0, "upper_mark_eV": -0.8}, "Ag 4d": {"electrons_per_atom": 9.8, "centre_eV": -4.48, "lower_mark_eV": -6.2, "upper_mark_eV": -1.9}}, "states_at_the_fermi_level_per_eV_per_atom": 0.85, "mean_states_per_eV_per_atom_in_ranges_from_the_fermi_level": {"−1.5 to 0 eV": 1.34, "−0.3 to 0 eV": 0.96, "0 to 0.3 eV": 1.05, "0 to 1.5 eV": 0.54}, "shares_at_the_fermi_level_percent": {"Pt 5d": 74, "Ni 3d": 17, "Ag 4d": 1, "the rest": 7}, "states_at_the_fermi_level_per_eV_per_atom_of_its_element": {"Ni 3d": 1.17, "Pt 5d": 0.84, "Ag 4d": 0.089}}, "ground_state": {"method": "r²SCAN", "program": "our DFT code", "energy_above_hull_meV_per_atom": 33, "magnetic_order": "antiferromagnetic"}, "notes_on_the_results": {"notes": ["Within 1.5 eV of the Fermi level the density of states, per eV and atom and averaged over about 0.1 eV, is highest (1.74) at −0.95 eV. Within 1.5 eV of the Fermi level it is lowest (0.17) at the upper end of that range."]}, "run_times": {"this_property": ["Our DFT code, r²SCAN single point with density of states (16 atoms, 7×7×7 k-mesh, 13×13×13 k-mesh for the density of states, spin-polarised): 1.9 min on 16 vCPUs (AMD EPYC)."]}}